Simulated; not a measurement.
{"formula": "BaAgCr2O8", "space_group": "P-1", "property": "effective masses", "method": {"name": "r²SCAN without spin–orbit coupling or phonons, as the bare bands' conductivity masses, averaged over each edge's carriers at 300 K", "program": "The DFT code and BoltzTraP2 26.3.1"}, "notes": ["A carrier's mass is the harmonic mean over directions.", "The distance to the next band is the least at one k-point, among the states within 0.1 eV of the edge.", "The moments are held in their order, which a real crystal may have lost at 300 K. Another order, even of nearly the same energy, can halve or double a heavy mass.", "Values are capped at 50 mₑ. A heavier mass is only rough, and the interpolation's noise can make it far too light.", "The remaining notes are on the crystal's structure and ground state.", "r²SCAN can choose the wrong magnetic order, or give one to a crystal that really has none."], "caution": "Some of these results are doubtful; see the notes after them.", "values": {"electron_mass_mₑ": "over 50", "electron_masses_by_direction_mₑ": {"at 17° from a": "over 50", "at 17° from b": "over 50", "at 18° from the normal to the ab plane": "over 50"}, "electron_density_of_states_mass_mₑ": 16, "effective_density_of_conduction_states_at_300_K_per_cm3": 1.6e+21, "distance_to_the_next_conduction_band_of_its_spin_eV": 0.11, "hole_mass_mₑ": "over 50", "hole_masses_by_direction_mₑ": {"at 9° from a": "over 50", "at 12° from the normal to the ac plane": "over 50", "at 3° from the normal to the ab plane": "over 50"}, "hole_density_of_states_mass_mₑ": 15, "effective_density_of_valence_states_at_300_K_per_cm3": 1.5e+21, "distance_to_the_next_valence_band_of_its_spin_eV": 0.09}, "structure": {"cell": {"a": 5.26, "b": 7.862, "c": 8.714, "alpha": 78.79, "beta": 89.88, "gamma": 74.33}, "sites": [["Ag", "2i", 0.2492, 0.5008, 0.7497], ["Ba", "1a", 0, 0, 0], ["Ba", "1f", 0.5, 0, 0.5], ["Cr", "2i", 0.1078, 0.7447, 0.3763], ["Cr", "2i", 0.393, 0.2558, 0.1235], ["O", "2i", 0.0091, 0.9655, 0.3408], ["O", "2i", 0.1621, 0.3271, 0.6094], ["O", "2i", 0.2007, 0.3207, 0.9597], ["O", "2i", 0.2296, 0.312, 0.2717], ["O", "2i", 0.2712, 0.6895, 0.228], ["O", "2i", 0.3009, 0.6787, 0.5399], ["O", "2i", 0.3383, 0.671, 0.8931], ["O", "2i", 0.4927, 0.035, 0.1599]], "relaxed_in": "r²SCAN", "starting_structure": "a calculated one from the Alexandria database"}, "ground_state": {"method": "r²SCAN", "program": "dft", "energy_above_hull_meV_per_atom": 56, "magnetic_order": "antiferromagnetic"}, "notes_on_the_results": {"notes": ["Electrons: 86 mₑ at 17° from a, 100 at 17° from b and 280 at 18° from the normal to the ab plane, with a harmonic mean of 120. Their density-of-states mass, with all bands and valleys, is 16.2 mₑ. At the edge's own wavevector, the next band of its spin lies 0.15 eV higher. Among the states within 0.1 eV of the edge, that vertical distance falls to about 0.11 eV.", "Holes: 64 mₑ at 9° from a, 480 at 12° from the normal to the ac plane and 690 at 3° from the normal to the ab plane, with a harmonic mean of 160. Their density-of-states mass, with all bands and valleys, is 15.1 mₑ. At the edge's own wavevector, the next band of its spin lies 0.15 eV lower. Among the states within 0.1 eV of the edge, that vertical distance falls to about 0.09 eV.", "The gap of these bands, 0.66 eV, is well under HSE06's, 1.89, so their edges may be other states than the real ones, or have other shapes.", "The magnetic cell is twice as large as the crystal's primitive cell. That folds the bands, so the next band can be the same one, brought from another wavevector.", "The remaining notes are on the crystal's structure and ground state.", "The crystal's relaxation began in space group R-3 with 12 atoms in the primitive cell, and didn't keep that symmetry.", "Against the structure on which the magnetic orders were first compared, the lowest one's relaxation strains the crystal by up to 5.2% and shifts atoms by up to 0.17 Å.", "Without a U, the gap in r²SCAN of a compound with moments on an open d shell can be several times too narrow."], "on_the_method": {"known_error": "We have no test on magnets or on bands as narrow as its electrons' and holes', whose masses depend strongly on the functional, and whose real carriers often hop as small polarons."}}, "run_times": {"this_property": ["r²SCAN single point with band energies, 7 runs (48 atoms, 400 k-points, spin-polarised): from 5.7 min (bands at 1 k-point) to 8.7 min (bands at 160 k-points) on 16 vCPUs (AMD EPYC), summing to 51 min.", "BoltzTraP2, band interpolation and Boltzmann transport (48 atoms, 14 bands, 42 irreducible k-points): 6 s on 4 vCPUs (AMD EPYC).", "Together these used 14 vCPU-hours."]}}